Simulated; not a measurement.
{"formula": "CaMoO4", "space_group": "I4_1/a", "property": "dielectric response", "method": {"name": "r²SCAN perturbation theory, at 0 K", "program": "dft", "known_error": "In our tests against measurements, in r²SCAN, electronic permittivities under 5, in transition metals' compounds, were typically 10% off (4 crystals), and static ones under 20 were 4% off (85, mostly measured at room temperature)."}, "notes": ["The indices and the reflectance, at normal incidence, hold well below the gap and above the vibrations, and the polarisability is by Clausius and Mossotti's relation. A single permittivity is a mean over directions, and the single index and the reflectance follow from the mean electronic permittivity. The principal indices are listed lowest first, and the birefringence is their spread.", "Tensors have x along a and y in the plane of a and b, and a Born tensor is that of the atom at its site's listed position, with a row for each direction of the field.", "The listed frequencies are harmonic, at Γ and transverse, with each degenerate set given once. Stability away from Γ wasn't calculated.", "The remaining notes are on the crystal's structure and ground state.", "In a wide-gap oxide of Ti, V, Nb, Ta, Mo or W, the gap in r²SCAN is typically 0 to 15% below the measured edge of absorption, by our tests."], "caution": "The crystal's structure or ground state is in some doubt; see the notes after the results.", "values": {"static_permittivity": 10.9, "electronic_permittivity": 3.75, "ionic_permittivity": 7.12, "refractive_index": 1.94, "principal_refractive_indices": [1.934, 1.934, 1.937], "birefringence": 0.003, "reflectance_below_the_gap": 0.102, "electronic_polarisability_Å3_per_formula_unit": 8.87, "static_permittivity_tensor": [[11.6, 0, 0], [0, 11.6, 0], [0, 0, 9.45]], "electronic_permittivity_tensor": [[3.74, 0, 0], [0, 3.74, 0], [0, 0, 3.75]], "born_charges_e": [{"site": "Ca", "mean": 2.87, "tensor": [[2.97, -0.18, 0], [0.18, 2.97, 0], [0, 0, 2.68]]}, {"site": "Mo", "mean": 4.54, "tensor": [[4.43, 0.31, 0], [-0.31, 4.43, 0], [0, 0, 4.78]]}, {"site": "O", "mean": -1.85, "tensor": [[-1.56, 0.71, -0.64], [0.77, -2.14, 0.72], [-0.52, 0.85, -1.86]]}], "infrared_active_frequencies_cm-1": [151, 192, 204, 249, 315, 430, 777, 797], "permittivity_that_each_adds": [1.01, 0.39, 2.96, 1.05, 0.54, 0.08, 0.38, 0.72], "other_optical_frequencies_cm-1": [113, 147, 192, 212, 217, 266, 273, 322, 329, 397, 405, 428, 798, 849, 892, 895], "highest_polar_longitudinal_frequency_cm-1": 916}, "measured": ["The measured highest Raman-active phonon that isn't an LO mode is 879 cm⁻¹, by Raman scattering, on a single crystal (Frank et al., Crystals, 2019).", "The measured static permittivity is 10.79, by microwave dielectric measurement, on a sintered polycrystal (quoted by Groń et al., Journal of Nanoparticle Research, 2018).", "The measured refractive index is 1.946, for light of 2,000 nm polarised along c, by minimum deviation in a prism, on a single crystal (Bond, Journal of Applied Physics, 1965).", "The measured refractive index is 1.939, for light of 2,000 nm polarised in the basal plane, by minimum deviation in a prism, on a single crystal (Bond, Journal of Applied Physics, 1965).", "A measured frequency includes anharmonicity, which a harmonic one leaves out, and a mode that the measurement doesn't see can lie higher.", "A static permittivity can change greatly with temperature where a phonon is soft.", "An index that is measured with visible or near-infrared light lies above its long-wavelength limit, and the more so the nearer the light is to the gap.", "Measured: highest zone-centre phonon 877 cm⁻¹ (Raman spectroscopy).", "Measured: highest zone-centre phonon 880 cm⁻¹ (scheelite, powder, Raman).", "Measured: refractive index 1.974 (powellite, tetragonal, at 589 nm).", "Measured: refractive index 1.97 (powellite, at 589 nm, anisotropic crystal).", "Measured: size of the birefringence 0.011 (powellite, at 589 nm).", "Measured: static permittivity 10.79.", "Measured: static permittivity 10.79 (scheelite, tetragonal, ceramic, microwave dielectric measurement).", "Measured: static permittivity 10.8 (ceramic, microwave frequency)."], "structure": {"origin_choice": 2, "cell": {"a": 5.226, "c": 11.383}, "sites": [["Ca", "4a", 0, 0.25, 0.125], ["Mo", "4b", 0, 0.25, 0.625], ["O", "16f", 0.1506, 0.0075, 0.7097]], "relaxed_in": "r²SCAN", "starting_structure": "a measured one from the Crystallography Open Database"}, "ground_state": {"method": "r²SCAN", "program": "dft", "energy_above_hull_meV_per_atom": 0, "magnetic_order": "none"}, "notes_on_the_results": {"notes": ["Of the 7.12 that the ions add to the mean permittivity, 2.96 comes from the vibration at 204 cm⁻¹ (kinetic energy 76% Ca and 15% Mo), 1.05 from that at 249 cm⁻¹ (81% O and 12% Ca) and 1.01 from that at 151 cm⁻¹ (96% O). The polar vibrations' mean frequency, weighted by what each adds and taken over inverse squares, is 218 cm⁻¹.", "The lowest optical vibration's kinetic energy is 73% Mo and 24% O, and the highest one's 100% O.", "The structure's symmetry forbids piezoelectricity.", "The remaining notes are on the crystal's structure and ground state.", "Learned potentials relaxed some other structures of this formula and put them higher, and DFT didn't calculate them, so one may still be lower."]}, "run_times": {"this_property": ["r²SCAN DFPT Γ-point phonons, permittivity and Born charges with their ground state (12 atoms, 75 k-points): 4.0 min on 16 vCPUs (Intel Xeon)."]}}